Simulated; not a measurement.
{"formula": "TaW2Mo3", "space_group": "P4/mmm", "property": "plasma frequency and Fermi velocity", "method": {"name": "r²SCAN", "program": "The DFT code and BoltzTraP2 26.3.1", "known_error": "In our tests on 28 metals, its plasma frequencies missed the measured ones by 13% in the median and were mostly too high, most of all in the magnets Fe and FeSn, at 1.7 and 2.6 times the measured."}, "notes": ["BoltzTraP2 interpolated the bands from 1280 irreducible k-points. The sums over the Fermi surface are at 300 K, without spin–orbit coupling. The plasma frequency is Drude's, unscreened. All electrons are taken to have one mean free path λ, which isn't calculated. Correlations that make electrons heavier are left out."], "structure": {"cell": {"a": 3.176, "c": 9.553}, "sites": [["Ta", "1a", 0, 0, 0], ["W", "2g", 0, 0, 0.3343], ["Mo", "1d", 0.5, 0.5, 0.5], ["Mo", "2h", 0.5, 0.5, 0.1717]], "relaxed_in": "r²SCAN", "starting_structure": "a calculated one from the Alexandria database"}, "values": {"plasma_frequency_eV": 6.77, "rms_fermi_velocity_1e5_m_per_s": 8.1, "resistivity_times_mean_free_path_1e-16_ohm_m2": 9.09, "lowest_plasma_frequency_eV": 6.46, "highest_plasma_frequency_eV": 6.92, "resistivity_times_mean_free_path_along_best_axis_1e-16_ohm_m2": 8.93, "resistivity_times_mean_free_path_along_worst_axis_1e-16_ohm_m2": 9.42}, "ground_state": {"method": "r²SCAN", "program": "dft", "energy_above_hull_meV_per_atom": 1, "magnetic_order": "none"}, "notes_on_the_results": {"notes": ["The plasma frequency is 6.92 eV in the ab plane and 6.46 along c, with a root mean square of 6.77. On their own k-mesh, these sums have 0.43 states per eV and atom at the Fermi level.", "The resistivity times λ is 8.93 × 10⁻¹⁶ Ω m² in the ab plane and 9.42 along c, with a harmonic mean of 9.09."]}, "run_times": {"this_property": ["r²SCAN single point with band energies, 5 runs (6 atoms, 432 k-points): from 11 s (bands at 84 k-points) to 19 s (bands at 320 k-points) on 4 vCPUs (AMD EPYC), summing to 83 s.", "r²SCAN single point with band energies, 2 runs (6 atoms, 432 k-points): 11 s (bands at 510 k-points) and 17 s (bands at 1,280 k-points) on 16 vCPUs (AMD EPYC).", "BoltzTraP2, band interpolation and Boltzmann transport, 4 runs (6 atoms, 6 bands): from 14 s (216 irreducible k-points) to 30 s (1,280 irreducible k-points) on 4 vCPUs (AMD EPYC), summing to 83 s.", "Together these used 19 vCPU-minutes."]}}